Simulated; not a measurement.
{"material": "monolayer HfS₂ on Ni(100)", "family": "contacts to monolayer semiconductors", "design": {"channel": "HfS2", "contact": "Ni", "face": "(100)"}, "method": "r²SCAN+rVV10 with PAW at 420 eV and 0.1 eV of Gaussian smearing relaxes one sheet on a slab at least 6.5 Å thick, from a structure that the learned potential PET-MAD has chosen and relaxed. A metal's values are the mean of two thicknesses. The free sheet's band edges are HSE06's, with spin–orbit shifts from r²SCAN in VASP.", "check_against_measurements": {"summary": "Against published spectra of 18 monolayers on clean conductors (such as those of Bruix et al.), hole barriers were 0.20 eV off (root mean square, and 0.64 at worst), and the change from one channel to another 0.13 eV off, while three monolayer transistors' electron barriers (Xing et al. and Liu et al.) were 0.16 to 0.63 eV under the calculated ones. The change from one contact to another is much less sure: in those spectra it was 0.23 eV off, no better than predicting no change (0.20), and in devices, mostly of thicker flakes that were calculated as one sheet, it was 0.34 eV off against 0.42, a gain that rests on one laboratory's series, with only 5 of 14 large calculated changes measured at half their size or more. One more measured contact gave no result, as its relaxation didn't settle. A later comparison, with one spectrum each of MoSSe, WSSe, PtTe₂, phosphorene, arsenene and PbI₂ (such as that of Sakano et al.), was worse: their hole barriers were 0.38 eV off (0.73 for phosphorene), and a change of channel 0.41 eV, against 0.73 for predicting none. Beyond those, only the dichalcogenides of Mo and W, PtSe₂, InSe and GaSe were compared. The other properties, the metallic compounds and most of the other contacts weren't.", "properties": {"electron barrier": {"bar": "missed, with an error of 0.23 eV in a change of contact in spectra, against 0.20 for predicting no change, though it met the bar in devices and, over all the spectra, for a change of channel", "least_change_taken_as_resolved": "0.45 eV"}, "hole barrier": {"bar": "missed, with an error of 0.23 eV in a change of contact in spectra, against 0.20 for predicting no change, though it met the bar in devices and, over all the spectra, for a change of channel", "least_change_taken_as_resolved": "0.45 eV"}}, "failed": {"a barrier's change between two contacts, against spectra": "an error in a change of 0.23 eV, against a bar of 0.40 and 0.20 for predicting no change, though it beat that against devices"}}, "no_result": "The electrons did not reach self-consistency.", "run_times": ["starting structure from the learned potential PET-MAD, 2 runs (99 to 114 atoms): 146 to 187 s each on 16 vCPUs (AMD EPYC).", "r²SCAN+rVV10 relaxation in our DFT code, 2 runs (99 to 114 atoms): 2,174 to 3,935 s each on 60 vCPUs (AMD EPYC).", "r²SCAN+rVV10 single point in our DFT code, 2 runs (99 to 114 atoms): 2,515 to 2,597 s each on 60 vCPUs (AMD EPYC, Intel Xeon).", "r²SCAN+rVV10 single points on the whole and its two parts in our DFT code, with no result: 4,530 s on 60 vCPUs (AMD EPYC).", "r²SCAN+rVV10 single points on the whole and its two parts in our DFT code (99 atoms): 7,230 s on 60 vCPUs (Intel Xeon)."]}